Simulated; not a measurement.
{"formula": "Mn6O5F7", "space_group": "C2", "property": "magnetic moments under pressure", "method": {"name": "r²SCAN+U (U = 1.7 eV on Mn), from cells of slightly less and more volume with the shape and atoms relaxed, at 0 K", "program": "dft", "known_error": "In our tests of r²SCAN on three strongly magnetic metals, the net moment's fall with pressure was within 12% of the measured one in two of them, but three times too small in YFe₂, and in 29 crystals whose d ln m/d ln V was 1 or more, another meta-GGA found no magnetic order in half, and typically differed by a factor of two in the rest."}, "notes": ["The remaining notes are on the crystal's structure and ground state.", "r²SCAN+U can choose the wrong magnetic order, or give one to a crystal that really has none."], "caution": "The crystal's structure or ground state is in some doubt; see the notes after the results.", "structure": {"cell": {"a": 8.868, "b": 6.889, "c": 7.073, "beta": 109.64}, "sites": [["Mn", "2a", 0, 0, 0], ["Mn", "2b", 0, 0.0163, 0.5], ["Mn", "4c", 0.1493, 0.5349, 0.1677], ["Mn", "4c", 0.166, 0.5251, 0.652], ["O", "2a", 0, 0.707, 0], ["O", "4c", 0.0582, 0.5367, 0.3681], ["O", "4c", 0.1095, 0.0109, 0.307], ["F", "2a", 0, 0.3015, 0], ["F", "4c", 0.1575, 0.2159, 0.6725], ["F", "4c", 0.1826, 0.844, 0.6862], ["F", "4c", 0.2514, 0.0178, 0.044]], "relaxed_in": "r²SCAN+U (U = 1.7 eV on Mn)", "starting_structure": "a calculated one from the Materials Project"}, "values": {"log_moment_slope_with_log_volume": 0.06, "hydrostatic_bulk_modulus_GPa": 123}, "ground_state": {"method": "r²SCAN+U", "program": "dft", "energy_above_hull_meV_per_atom": 38, "magnetic_order": "ferromagnetic", "kind_of_order_is_decided_in_this_method": false}, "notes_on_the_results": {"notes": ["With 2% less and more volume (steps of 0.02 in ln V), and the shape and atoms relaxed, in the same magnetic order, the pressure changes by +2.62 and −2.31 GPa, which is a bulk modulus of 123 GPa. Each 1% of volume changes a by 0.10%, b by 0.62% and c by 0.30%, and the angles too.", "The integral of the spin density's size, which is 1.46 μB per atom, changes by −0.13% when squeezed and by +0.11% when stretched, so d ln m/d ln V is 0.06. The net moment doesn't change.", "The remaining notes are on the crystal's structure and ground state.", "The crystal comes out as a metal with its U, which suits insulators: a U favours moments, and an order of charges or orbitals that would open a gap can be missed."]}, "run_times": {"this_property": ["r²SCAN+U relaxation in a fixed cell, 9 runs (18 atoms, 486 k-points, spin-polarised): from 88 s (4 steps) to 5.7 min (5 steps) on 16 vCPUs, summing to 31 min."]}}